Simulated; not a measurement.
{"formula": "Sr3MgGe2O8", "space_group": "P-3m1", "property": "Bader charges", "method": {"name": "r²SCAN, with Bader's analysis of the density", "program": "our DFT code", "known_error": "In our tests on over 100 crystals, our DFT code's and VASP's mean charges of an element differed by 0.01 e in the median, and by about 0.3 e at most, in perchlorates, where our DFT code's match a calculation with all the electrons."}, "notes": ["Sites are numbered by element in the order of the structure's list, and are given only where an element's atoms differ by 0.05 e or more.", "A Bader charge is not an oxidation state: in a salt it's usually smaller, and in an alloy it also counts how the atoms share the space.", "Our own script averages the atoms' charges, and gives any maximum of the density on a bond between two like atoms of a non-metal or metalloid to those atoms.", "The remaining notes are on the crystal's structure and ground state.", "The gap in r²SCAN is typically 20 to 30% too narrow, by our tests."], "caution": "The crystal's structure or ground state is in some doubt; see the notes after the results.", "structure": {"cell": {"a": 5.572, "c": 7.047}, "sites": [["Sr", "1a", 0, 0, 0], ["Sr", "2d", "1/3", "2/3", 0.354], ["Mg", "1b", 0, 0, 0.5], ["Ge", "2d", "1/3", "2/3", 0.7865], ["O", "2d", "1/3", "2/3", 0.0288], ["O", "6i", 0.1674, 0.8326, 0.6825]], "relaxed_in": "r²SCAN", "starting_structure": "a calculated one from the Alexandria database"}, "values": {"mean_charges_e": {"Sr": 1.64, "Mg": 1.77, "Ge": 2.41, "O": -1.44}, "charges_of_unlike_sites_e": {"Sr1": 1.68, "Sr2": 1.62, "O1": -1.38, "O2": -1.46}, "mean_basin_volumes_Å3": {"Sr": 16.7, "Mg": 4.5, "Ge": 7.5, "O": 15.0}}, "ground_state": {"method": "r²SCAN", "program": "our DFT code", "energy_above_hull_meV_per_atom": 19, "magnetic_order": "none"}, "notes_on_the_results": {"notes": ["The remaining notes are on the crystal's structure and ground state.", "Another structure of this formula, one built by analogy with a form of Sr₃MgSi₂O₈, in space group C2/c, lies 19 meV per atom below the crystal."]}, "run_times": {"this_property": ["Our DFT code, r²SCAN single point with Bader charges (14 atoms, 288 k-points): 17 s on 4 vCPUs (AMD EPYC)."]}}